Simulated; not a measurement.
{"formula": "HfSiTe4", "space_group": "Cmc2_1", "property": "band gap under pressure", "method": {"name": "r²SCAN+rVV10, from cells of slightly less and more volume with the shape and atoms relaxed, at 0 K", "program": "dft", "known_error": "In our tests of r²SCAN on nine mostly stiff crystals without moments, the gap's dE/d ln V was on average 1.0 eV from the measured one and its dE/dP 7 meV per GPa, though a soft crystal's error per GPa can be many times that."}, "notes": ["Its molecules, chains or layers are only weakly bound to one another, so the modulus, and any slope per GPa, is rough.", "The slopes leave out spin–orbit coupling, which can change them.", "The remaining notes are on the crystal's structure and ground state.", "Without spin–orbit coupling, a narrow gap in r²SCAN+rVV10 of a compound of Sb, Te, Hg or Tl can be too wide as well as too narrow."], "structure": {"cell": {"a": 3.967, "b": 16.056, "c": 10.93}, "sites": [["Hf", "4a", 0, 0.1551, 0], ["Si", "4a", 0, 0.2691, 0.1898], ["Te", "4a", 0, 0.1258, 0.7224], ["Te", "4a", 0, 0.2206, 0.4184], ["Te", "4a", 0, 0.3976, 0.6871], ["Te", "4a", 0, 0.4793, 0.4669]], "relaxed_in": "r²SCAN+rVV10", "starting_structure": "a calculated one from the Alexandria database"}, "values": {"gap_slope_with_pressure_meV_per_GPa": -82.2, "gap_slope_with_log_volume_eV": 2.21, "least_direct_gap_slope_with_log_volume_eV": 2.99, "hydrostatic_bulk_modulus_GPa": 26.8}, "ground_state": {"method": "r²SCAN+rVV10", "program": "dft", "energy_above_hull_meV_per_atom": 31, "band_gap_eV": 0.54, "band_gap_with_spin_orbit_eV": 0.46, "magnetic_order": "none"}, "notes_on_the_results": {"notes": ["With 2% less and more volume (steps of 0.02 in ln V), and the shape and atoms relaxed, the pressure changes by +0.59 and −0.49 GPa, which is a bulk modulus of 26.8 GPa. Each 1% of volume changes a by 0.15%, b by 0.70% and c by 0.16%.", "The r²SCAN+rVV10 gap changes by −44 meV when squeezed and by +44 meV when stretched, so dE/d ln V is 2.21 eV and dE/dP is −82.2 meV per GPa.", "The least direct gap changes by −62 meV when squeezed and by +57 meV when stretched, so its dE/d ln V is 2.99 eV and its dE/dP is −111.4 meV per GPa."]}, "run_times": {"this_property": ["r²SCAN+rVV10 relaxation in a fixed cell, 6 runs (12 atoms, 120 k-points): from 14 s (1 step) to 33 s (6 steps) on 16 vCPUs (AMD EPYC), summing to 2.5 min.", "r²SCAN+rVV10 single point with band energies, 3 runs (12 atoms, bands at 54 k-points): from 16 s to 24 s (both of those: 80 k-points) on 16 vCPUs (AMD EPYC), summing to 58 s.", "Together these used 56 vCPU-minutes."]}}